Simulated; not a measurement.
{"formula": "ZnInGaO4", "space_group": "Cmcm", "property": "point defect", "of": {"defect": "Sn on In's site"}, "method": {"name": "DD-RSH-CAM supercell at one k-point, with the atoms held where r²SCAN left them after a search in PBEsol, and corrected for its size", "program": "VASP 6.6.1, with our DFT code for the band gap and the permittivities, and pydefect 0.10.1 for the correction", "known_error": "Seventeen donors' levels were 0.19 eV from measured ones on average, but the six deeper than 0.1 eV were 0.4 off and the worst 1.7."}, "notes": ["Charges from +1 to −1 were calculated, in a supercell of 84 atoms whose images lie 9.8 Å apart. There, at one mean-value k-point, away from Γ, VASP relaxed eight defect structures with PBEsol, and then, with r²SCAN, the best at each charge that the defect held. A relaxation stops, often at its first step in the second functional, once it is predicted to gain under 4 meV more in the first or 8 meV in the second, and that gain is counted. One that runs out of steps may have up to 50 meV left. The size correction (after Kumagai and Oba) uses a static permittivity of 9 to 23 by axis.", "Only the nearest neighbours are listed, so longer bonds may be left out.", "The remaining notes are on the crystal's structure and ground state.", "The gap of an oxide of Zn, Cd, In or tetravalent Sn in r²SCAN is often half the real one."], "caution": "Some of these results are doubtful; see the notes after them.", "values": {"host_band_gap_eV": 4.08, "stable_charges": [1, 0], "transition_levels": [{"charges": "+1/0", "above_valence_band_eV": 4.06, "below_conduction_band_eV": 0.02, "kind": "shallow donor"}]}, "structure": {"cell": {"a": 5.797, "b": 8.96, "c": 6.419}, "sites": [["Zn", "4c", 0, 0.3383, 0.25], ["In", "4a", 0, 0, 0], ["Ga", "4c", 0, 0.6536, 0.25], ["O", "8f", 0, 0.2367, 0.5119], ["O", "8g", 0.2389, 0.5086, 0.25]], "relaxed_in": "r²SCAN", "starting_structure": "a calculated one from the Alexandria database"}, "ground_state": {"method": "r²SCAN", "program": "our DFT code", "energy_above_hull_meV_per_atom": 62, "magnetic_order": "none"}, "notes_on_the_results": {"notes": ["VASP then ran DD-RSH-CAM on two of the defect's structures and on the perfect cell, with the atoms held. Those are the states that were stable in r²SCAN or might become so, and the hybrid hasn't tested any other charge. The valence-band top is the perfect cell's highest level, moved by r²SCAN's step from its k-point to the true top, and the gap of 4.1 eV is DD-RSH-CAM's by our DFT code. DD-RSH-CAM's share of exact exchange falls from 100% at short range to 24% at long range, which is the inverse of the crystal's electronic permittivity, and is half way between at 0.3 Å.", "As the Fermi level rises through the gap, the defect's charge goes from +1 to 0. (+1/0) is shallow: no deeper state of its electron was found, and a hydrogen-like model with a calculated band mass of 0.22 free-electron masses binds it by roughly 0.021 eV. No negative state was found to be stable in the gap.", "Counting from the valence-band top, the study from r²SCAN's energies, in HSE06's gap of 2.7 eV, has (+1/0) shallow, about 0.021 eV from the conduction-band bottom by a hydrogen-like model.", "At a charge of +1, it has 6 O at 2.05 to 2.12 Å, where In had 6 O at 2.12 to 2.21 Å.", "In DD-RSH-CAM some of the charge is in a band at a charge of 0, so that state is left out.", "At a charge of −1 the extra electrons spread widely from each of the search's usual starting structures that settled in PBEsol, whose conduction band lies too low. So four distorted starting structures were relaxed again at a k-point where that band lies 0.96 eV higher. None gave a settled structure with those electrons localised in the gap. A DX centre isn't ruled out.", "These further numbers aren't settled. A state at a charge of 0 isn't counted, since some of the charge is in a band. If it is counted, then by DD-RSH-CAM's own states, at +1 and 0, (+1/0) lies 0.31 eV inside the conduction band. The energy of so spread an electron depends on the cell. At its one k-point, the perfect crystal's lowest empty level lies 0.98 eV above the conduction-band bottom, and the electron gains up to 0.43 eV by exchange with itself.", "A shallow level's depth isn't the hybrid's own, since the model takes its mass and permittivity from the study in r²SCAN. In our tests on nine oxides of Zn, Cd or main-group metals, DD-RSH-CAM's gap was always wider than the measured one, by 0.7 eV on average. So this gap may be too wide, and levels may lie nearer one edge or both than is given.", "The remaining notes are on the crystal's structure and ground state.", "Another structure of this formula, one from the Materials Project in space group R3m, lies 40 meV per atom below the crystal."]}, "run_times": {"this_property": ["Our DFT code, r²SCAN DFPT permittivity and Born charges with their ground state (14 atoms, 96 k-points, further k-points of its own for the field's response): 48 s on 16 vCPUs (AMD EPYC).", "Our DFT code, RPA@r²SCAN dielectric matrix at one q-point with its ground state (14 atoms, 4 k-points, 696 empty bands, 150 eV screening cutoff): 20 s on 16 vCPUs (AMD EPYC).", "Our DFT code, DD-RSH-CAM single point (14 atoms, 64 k-points): 34 s on 16 vCPUs (AMD EPYC).", "Our DFT code, r²SCAN single point (14 atoms, 60 k-points): 9 s on 4 vCPUs (AMD EPYC).", "Our DFT code, HSE06 single point (14 atoms, 64 k-points): 37 s on 16 vCPUs (AMD EPYC).", "Our DFT code, r²SCAN single point with band energies (14 atoms, 180 k-points, bands at 4 k-points): 11 s on 4 vCPUs (AMD EPYC).", "Our DFT code, r²SCAN DFPT Γ-point phonons, permittivity and Born charges with their ground state (14 atoms, 96 k-points, further k-points of its own for the field's response): 45 s on 16 vCPUs (AMD EPYC).", "pydefect, finite-size charge corrections, 9 runs: 2 to 3 s each on 4 vCPUs (AMD EPYC), summing to 25 s.", "Its runs, timed or not, include those on the perfect crystal, and the semilocal search for the defect's structures."]}}